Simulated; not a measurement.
{"series": "Exchange of Cp in HfCp2Me2 with a co-reactant, in the gas", "what_changes": "the co-reactant", "about": "These values are gathered from the members' own records, and the series may have further members that aren't given here. A pair of members is compared in the methods that have both. The methods disagree on it if two put it in opposite orders, each by more than any stated margin, and it's otherwise too close to tell if one is within that margin. Signs are counted likewise. A percentage is null where the mean size is within the margin. Agreement between methods doesn't show that they're right.", "quantities": [{"quantity": "the reaction's enthalpy at 298 K, in kJ/mol", "methods_and_checks": ["Single points, in Gaussian bases, on PBE0-D3(BJ) structures, with shared vibrational and spin–orbit terms. CCSD(T) is in a triple-zeta basis, with MP2's correction to quadruple zeta. A member may never have been made. The check that follows covers only the members that are marked as within it. On 30 measured exchange enthalpies (nearly all the mean, per ligand, of replacing all of a centre's halides, methyls or hydrides with HF or water), ωB97M-V is off by a mean of 5 kJ/mol (11%), and passes the marks that were set beforehand."], "members": [{"member": "HF, which leaves F on the centre and gives H–Cp", "ωB97M-V": -24.3, "PBE0-D3(BJ)": -24.6, "r²SCAN-D4": -38.9, "ωB97M(2)": -9.5, "CCSD(T)": -24.8}, {"member": "NH3, which leaves NH2 on the centre and gives H–Cp", "ωB97M-V": 91.2, "PBE0-D3(BJ)": 89.0, "r²SCAN-D4": 82.4, "ωB97M(2)": 104.0, "CCSD(T)": 90.8}, {"member": "H2O, which leaves OH on the centre and gives H–Cp", "ωB97M-V": 23.9, "PBE0-D3(BJ)": 23.9, "r²SCAN-D4": 12.6, "ωB97M(2)": 36.7, "CCSD(T)": 20.7}], "agreement": {"margin": 4.0, "all methods": {"on_each_member's_sign": {"agree": 3, "disagree": 0}, "on_each_pair's_order": {"agree": 3, "disagree": 0}}, "PBE0-D3(BJ) against ωB97M-V": {"on_each_member's_sign": {"agree": 3, "disagree": 0}, "on_each_pair's_order": {"agree": 3, "disagree": 0}, "mean_difference": -0.833, "mean_absolute_difference_as_percent_of_the_mean_size": 1.8, "mean_absolute_difference_in_changes_between_members_as_percent_of_their_mean_size": 1.9}, "r²SCAN-D4 against ωB97M-V": {"on_each_member's_sign": {"agree": 3, "disagree": 0}, "on_each_pair's_order": {"agree": 3, "disagree": 0}, "mean_difference": -11.6, "mean_absolute_difference_as_percent_of_the_mean_size": 24.9, "mean_absolute_difference_in_changes_between_members_as_percent_of_their_mean_size": 5.0}, "ωB97M(2) against ωB97M-V": {"on_each_member's_sign": {"agree": 3, "disagree": 0}, "on_each_pair's_order": {"agree": 3, "disagree": 0}, "mean_difference": 13.5, "mean_absolute_difference_as_percent_of_the_mean_size": 29.0, "mean_absolute_difference_in_changes_between_members_as_percent_of_their_mean_size": 1.7}, "CCSD(T) against ωB97M-V": {"on_each_member's_sign": {"agree": 3, "disagree": 0}, "on_each_pair's_order": {"agree": 3, "disagree": 0}, "mean_difference": -1.37, "mean_absolute_difference_as_percent_of_the_mean_size": 2.9, "mean_absolute_difference_in_changes_between_members_as_percent_of_their_mean_size": 2.4}}}, {"quantity": "the saddle point's enthalpy over the separate reactants at 298 K, in kJ/mol", "methods_and_checks": ["Single points, in Gaussian bases, on PBE0-D3(BJ) structures, with shared vibrational and spin–orbit terms. CCSD(T) is in a triple-zeta basis, with MP2's correction to quadruple zeta. A member may never have been made. The check that follows covers only the members that are marked as within it. A check on 9 measured activation energies (of β-hydride elimination from alkyls of B, Al and Ga, and of the decay of SiH4, Si2H6 and GeH4) missed its marks, as only 5 gave a saddle in PBE0. With ωB97M-V added for such saddles, 9 of the same cases give one, and ωB97M-V is off by a mean of 10 kJ/mol (6.3%), and most on Si2H6, whose saddle lies under its products. Its changes between like molecules are 83% off, and too few are clear for a verdict. Any complex of the two reactants isn't calculated here. Where a Lewis acid meets a base such as NH3 or H2O, the barrier from their complex can be higher by 100 kJ/mol or more."], "members": [{"member": "HF, which leaves F on the centre and gives H–Cp", "ωB97M-V": 62.7, "PBE0-D3(BJ)": 57.1, "r²SCAN-D4": 40.0, "ωB97M(2)": 75.0, "CCSD(T)": 71.7}, {"member": "NH3, which leaves NH2 on the centre and gives H–Cp", "ωB97M-V": 143.7, "PBE0-D3(BJ)": 128.4, "r²SCAN-D4": 120.4, "ωB97M(2)": 154.3, "CCSD(T)": 146.5}, {"member": "H2O, which leaves OH on the centre and gives H–Cp", "ωB97M-V": 91.0, "PBE0-D3(BJ)": 81.6, "r²SCAN-D4": 67.5, "ωB97M(2)": 101.4, "CCSD(T)": 94.8}], "agreement": {"margin": 4.0, "all methods": {"on_each_member's_sign": {"agree": 3, "disagree": 0}, "on_each_pair's_order": {"agree": 3, "disagree": 0}}, "PBE0-D3(BJ) against ωB97M-V": {"on_each_member's_sign": {"agree": 3, "disagree": 0}, "on_each_pair's_order": {"agree": 3, "disagree": 0}, "mean_difference": -10.1, "mean_absolute_difference_as_percent_of_the_mean_size": 10.2, "mean_absolute_difference_in_changes_between_members_as_percent_of_their_mean_size": 12.0}, "r²SCAN-D4 against ωB97M-V": {"on_each_member's_sign": {"agree": 3, "disagree": 0}, "on_each_pair's_order": {"agree": 3, "disagree": 0}, "mean_difference": -23.2, "mean_absolute_difference_as_percent_of_the_mean_size": 23.4, "mean_absolute_difference_in_changes_between_members_as_percent_of_their_mean_size": 1.0}, "ωB97M(2) against ωB97M-V": {"on_each_member's_sign": {"agree": 3, "disagree": 0}, "on_each_pair's_order": {"agree": 3, "disagree": 0}, "mean_difference": 11.1, "mean_absolute_difference_as_percent_of_the_mean_size": 11.2, "mean_absolute_difference_in_changes_between_members_as_percent_of_their_mean_size": 2.3}, "CCSD(T) against ωB97M-V": {"on_each_member's_sign": {"agree": 3, "disagree": 0}, "on_each_pair's_order": {"agree": 3, "disagree": 0}, "mean_difference": 5.2, "mean_absolute_difference_as_percent_of_the_mean_size": 5.2, "mean_absolute_difference_in_changes_between_members_as_percent_of_their_mean_size": 7.7}}}]}